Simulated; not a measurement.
{"formula": "Mn2MoAl", "space_group": "P4/mmm", "property": "electric field gradients and quadrupole couplings", "method": {"name": "r²SCAN", "program": "dft", "known_error": "In our tests on 74 crystals, none a known magnet or with a U, 83 quadrupole couplings lay typically 10% from the measured ones, but small ones can be far off, and in four salts with nearly degenerate d orbitals Fe's Mössbauer splittings were mostly 1.6 to 3 times too large."}, "notes": ["The gradients are for atoms at rest. Vzz is the tensor's principal value of largest size. A coupling is the size of eQVzz/h, for the isotope's tabulated quadrupole moment Q (Stone, IAEA, INDC(NDS)-0833, 2021).", "The gradients are those of the magnetic state, whose order, uneven filling of the orbitals or slight distortion can give a site a gradient or an asymmetry that the structure's symmetry forbids. Where it makes a site's atoms differ, the largest is given. An NQR line leaves out the hyperfine field of that order, which would split it.", "The remaining notes are on the crystal's structure and ground state.", "r²SCAN can give a metal moments that are too large, or that the real one lacks, and can choose the wrong order.", "r²SCAN's large moments on Mn made several metals' volumes over 5% too large in our tests."], "caution": "Some of these results are doubtful; see the notes after them.", "structure": {"cell": {"a": 3.136, "c": 5.928}, "sites": [["Mn", "2g", 0, 0, 0.2437], ["Mo", "1c", 0.5, 0.5, 0], ["Al", "1d", 0.5, 0.5, 0.5]], "relaxed_in": "r²SCAN", "starting_structure": "a calculated one from the Open Quantum Materials Database"}, "values": {"sites": {"Mn": {"Vzz_1e21_V_per_m2": -0.86, "asymmetry": 0.0, "isotope": "55Mn", "quadrupole_coupling_size_MHz": 6.86, "highest_NQR_line_MHz": 2.06}, "Mo": {"Vzz_1e21_V_per_m2": 3.82, "asymmetry": 0.0, "isotope": "95Mo", "quadrupole_coupling_size_MHz": 2.03, "highest_NQR_line_MHz": 0.609}, "Al": {"Vzz_1e21_V_per_m2": -1.86, "asymmetry": 0.0, "Vzz_axis": "along c (towards a neighbouring Mo)", "isotope": "27Al", "quadrupole_coupling_size_MHz": 6.58, "highest_NQR_line_MHz": 1.97}}}, "ground_state": {"method": "r²SCAN", "program": "dft", "energy_above_hull_meV_per_atom": 125, "magnetic_order": "ferrimagnetic"}, "notes_on_the_results": {"notes": ["By Löwdin's projections, Al's p orbital along the axis of Vzz holds 1.02 electrons, and the two across it 0.85 each on average. These counts move charge from anions to cations, so they compare only between sites with like neighbours, and to about 0.03 electron. In our tests an imbalance of under 0.2 electron followed the gradient poorly.", "At Mn and Mo, a coarser mesh of k-points may change the gradient by up to a quarter, or by 0.04 × 10²¹ V/m² where it is small.", "The remaining notes are on the crystal's structure and ground state.", "Another structure of this formula, one built by analogy with a form of Mn₂WAl, in space group Fm-3m, lies 52 meV per atom below the crystal."]}, "run_times": {"this_property": ["r²SCAN single point with electric field gradients, 2 runs (4 atoms, spin-polarised): 24 s (6,776 k-points) and 94 s (16,848 k-points) on 16 vCPUs (Intel Xeon).", "r²SCAN single point (4 atoms, 3,584 k-points, spin-polarised): 48 s on 4 vCPUs (AMD EPYC).", "Together these used 35 vCPU-minutes."]}}